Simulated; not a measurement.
{"formula": "MoSb2", "space_group": "Cmc2_1", "property": "Bader charges", "method": {"name": "r²SCAN, with Bader's analysis of the density", "program": "our DFT code", "known_error": "In our tests on over 100 crystals, our DFT code's and VASP's mean charges of an element differed by 0.01 e in the median, and by about 0.3 e at most, in perchlorates, where our DFT code's match a calculation with all the electrons."}, "notes": ["Sites are numbered by element in the order of the structure's list, and are given only where an element's atoms differ by 0.05 e or more.", "A Bader charge is not an oxidation state: in a salt it's usually smaller, and in an alloy it also counts how the atoms share the space.", "Our own script averages the atoms' charges, and gives any maximum of the density on a bond between two like atoms of a non-metal or metalloid to those atoms.", "Electrons between the atoms, as in an electride, count as an atom's unless the density has a maximum there.", "The values leave out spin–orbit coupling."], "caution": "The crystal's structure or ground state is in some doubt; see the notes after the results.", "structure": {"cell": {"a": 3.425, "b": 12.872, "c": 5.937}, "sites": [["Mo", "4a", 0, 0.0981, 0], ["Sb", "4a", 0, 0.2922, 0.2146], ["Sb", "4a", 0, 0.4393, 0.8603]], "relaxed_in": "r²SCAN", "starting_structure": "a calculated one from the Open Quantum Materials Database"}, "values": {"mean_charges_e": {"Mo": 0.34, "Sb": -0.17}, "charges_of_unlike_sites_e": {"Sb1": -0.14, "Sb2": -0.2}, "mean_basin_volumes_Å3": {"Mo": 17.5, "Sb": 24.0}}, "ground_state": {"method": "r²SCAN", "program": "our DFT code", "energy_above_hull_meV_per_atom": 77, "magnetic_order": "none"}, "notes_on_the_results": {"notes": ["The remaining notes are on the crystal's structure and ground state.", "Another structure of this formula, one built by analogy in space group C2/m, lies 72 meV per atom below the crystal.", "The ground state's bands, in r²SCAN, touch or overlap only slightly, and that functional can close a real gap."]}, "run_times": {"this_property": ["Our DFT code, r²SCAN single point with Bader charges (6 atoms, 756 k-points): 50 s on 4 vCPUs (Intel Xeon)."]}}